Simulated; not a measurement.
{"formula": "KF", "space_group": "Fm-3m", "property": "the cohesive energy, and the share of it that comes from correlation", "method": {"name": "AFQMC on cohesion, starting from the crystal as relaxed in r²SCAN", "program": "Our DFT code; VASP 6.6.1", "as_run": ["Our DFT code calculated the energy by auxiliary-field quantum Monte Carlo (AFQMC) for the structure that r²SCAN relaxed, in a supercell of 8 atoms at one k-point, with a basis made from PBEsol's orbitals. VASP carried it to the infinite crystal by the random-phase approximation (RPA) on Hartree–Fock orbitals."], "by_quantity": ["cohesive energy: AFQMC"], "in_general": "Auxiliary-field quantum Monte Carlo (AFQMC), without a constraint, in a supercell of up to 168 electrons, carried to the infinite crystal by Hartree–Fock and the random-phase approximation (RPA). It leaves out vibrations and spin–orbit coupling. Our DFT code does the random walk, with harder atomic datasets than a ground state's, at their own cutoff. VASP gives Hartree–Fock and the RPA. Our own scripts choose the supercells, extrapolate in the basis and the k-mesh, and add the parts.", "caveats": ["The error is judged from tests against measurements, the walk's noise and the supercell's shape."]}, "notes": ["Our DFT code calculated the energy by auxiliary-field quantum Monte Carlo (AFQMC) for the structure that r²SCAN relaxed, in a supercell of 8 atoms at one k-point, with a basis made from PBEsol's orbitals. VASP carried it to the infinite crystal by the random-phase approximation (RPA) on Hartree–Fock orbitals.", "The error is judged from tests against measurements, the walk's noise and the supercell's shape. Much of it cancels between two forms of one formula, whose corrections have differed by about 0.02 eV per atom in our runs. The walk had 182 orbitals, and was carried to a complete basis by walking with more for each electron in a cell of 2 atoms."], "caution": "Some of these results are doubtful; see the notes after them.", "structure": {"cell": {"a": 5.318}, "sites": [["K", "4a", 0, 0, 0], ["F", "4b", 0.5, 0.5, 0.5]], "relaxed_in": "r²SCAN", "starting_structure": "a measured one from the Crystallography Open Database"}, "values": {"cohesive_energy_by_AFQMC_in_eV_per_atom": 3.84, "correction_by_AFQMC_to_the_cohesive_energy_in_eV_per_atom": 0.05, "share_of_the_cohesive_energy_that_comes_from_correlation_in_%": 30}, "notes_on_the_results": {"notes": ["Cohesive energy by AFQMC: 3.84 ± 0.06 eV per atom, from free atoms that are calculated in the same way, without zero-point motion.", "r²SCAN itself gives 3.79 eV per atom, so the correction by AFQMC is 0.05 ± 0.06.", "That correction is no more than its error, so it doesn't settle whether the two methods disagree.", "On the same structure, Hartree–Fock gives 2.68 eV per atom, and with the RPA's correlation on its orbitals it gives 3.62. The walk adds 0.22 to that, since the RPA overstates the free atoms' correlation more than the crystal's. So correlation gives 30 ± 1% of the cohesive energy."], "on_the_method": {"uncertainty_of_the_calculation": {"cohesive energy": "0.06 eV per atom"}}}, "run_times": {"this_calculation": ["Our DFT code, PBEsol ground state (2 atoms, 80 k-points): 1 s on 4 vCPUs (Intel Xeon).", "Our DFT code, free-projection AFQMC energy with its PBEsol orbitals (8 atoms, 1 k-point, 56 correlated electrons, 182 orbitals, statistical error of 1.1 meV per atom): 9.7 min on 32 vCPUs (Intel Xeon).", "Our DFT code, free-projection AFQMC energy with its PBEsol orbitals, 3 runs (2 atoms, 1 k-point, 14 correlated electrons): from 11 s (46 orbitals, statistical error of 1.5 meV per atom) to 2.1 min (161 orbitals, statistical error of 1.6 meV per atom) on 16 vCPUs (Intel Xeon), summing to 4.0 min."]}}